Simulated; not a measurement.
{"formula": "FePd6Pt2", "space_group": "P4_2/mnm", "property": "relaxed structure and formation energy", "method": {"name": "r²SCAN", "program": "dft", "known_error": "On magnetic metals in our tests, it missed measured formation enthalpies by 0.08 eV per atom and volumes by 2% on average. Its competing phases and elements may have used any of our builds. Put on one zero, their energies agreed within 0.13 meV per atom in nine of ten, but about one magnetic run in fifty ended in another state."}, "notes": ["A learned potential took the relaxation's first steps, and DFT finished it. No distortion of lower symmetry was looked for, except any that an order of spins or orbitals brings, so the crystal may be unstable against one.", "The values with spin–orbit coupling rest on a further run, with no atom moved and the spins started along c. All the others leave it out.", "The hull is built from a list of measured and predicted phases of these elements, in the same method. Most of those were relaxed by a learned potential and then loosely by DFT, which in a few left the potential's cell as it was.", "In our tests the cohesive energies of 22 transition metals missed by 0.4 eV per atom on average, and a compound carries its elements' errors in proportion.", "The states at the Fermi level are averaged over about 0.1 eV.", "A label such as Pd1 counts that element's sites, in the structure's order.", "The formation energy is relative to ferromagnetic bcc Fe, fcc Pd (ferromagnetic in r²SCAN, unlike the real metal; the moments lower that metal by about 10 meV per Pd atom) and fcc Pt.", "Our list of phases has no other structure of this formula, so none was compared.", "r²SCAN puts the magnetic metals Cr, Fe and Co too low in energy beside many of their compounds, so one that has been made can seem unstable, most of all where that element is among its competing phases. In our tests, the formation energies of CoSb, Co₂P, Zr₂Co, HfCo₂, FeGe, FeSi and Cr₃Si lay about 0.1 to 0.2 eV per atom above measured ones, but those of Pt's alloys with Cr or Fe (CrPt₃, FePt, FePt₃ and Fe₃Pt) lay about as far below.", "r²SCAN can give a metal moments that are too large, or that the real one lacks, and can choose the wrong order."], "values": {"formation_energy_eV_per_atom": -0.135, "energy_above_hull_meV_per_atom": 0, "cohesive_energy_eV_per_atom": 4.65, "band_gap_eV": 0.0, "states_at_fermi_level_per_eV_per_atom": 0.73, "unenhanced_sommerfeld_coefficient_mJ_per_K2_per_mol_of_atoms": 1.73, "density_g_per_cm3": 13.55, "volume_Å3_per_atom": 14.77, "magnetic_order": "ferromagnetic", "kind_of_order_is_decided_in_this_method": true, "net_moment_μB_per_formula_unit": 6.4, "formation_energy_with_spin_orbit_eV_per_atom": -0.13, "band_gap_with_spin_orbit_eV": 0.0, "states_at_fermi_level_with_spin_orbit_per_eV_per_atom": 0.8, "dimensions_of_bonding": 3, "is_polar": false, "nearest_neighbours_Å": {"Fe–Pt": 2.7, "Pd–Pt": 2.7, "Fe–Pd": 2.73}, "neighbours": {"Fe": "4 Pt at 2.70 Å and 8 Pd (4 at 2.73 and 4 at 2.74 Å) [cuboctahedron]", "Pd1": "4 Pt (2 at 2.70 and 2 at 2.81 Å), 6 Pd (4 at 2.73 and 2 at 2.78 Å) and 2 Fe at 2.74 Å [cuboctahedron]", "Pd2": "1 Fe at 2.73 Å, 8 Pd (2 at 2.73, 5 at 2.78 and 1 at 2.82 Å) and 3 Pt (2 at 2.74 and 1 at 2.80 Å) [cuboctahedron]", "Pt": "2 Fe at 2.70 Å and 10 Pd at 2.70 to 2.81 Å [cuboctahedron]"}, "shortest_distances_of_other_pairs_Å": {"Pt–Pt": 3.75, "Fe–Fe": 3.88}, "lowest_mixture_of_other_formulas": [{"formula": "FePd8", "space_group": "I4/mmm", "share_of_atoms": 0.6, "formation_energy_eV_per_atom": -0.104, "structure_is_from": "OQMD"}, {"formula": "FePd2Pt5", "space_group": "I4/mmm", "share_of_atoms": 0.356, "formation_energy_eV_per_atom": -0.191, "structure_is_from": "Alexandria"}, {"formula": "Pd", "share_of_atoms": 0.044}], "energy_above_that_mixture_meV_per_atom": -5}, "structure": {"cell": {"a": 8.276, "c": 3.88}, "sites": [["Fe", "2a", 0, 0, 0], ["Pd", "4f", 0.3341, 0.3341, 0], ["Pd", "8i", 0.0018, 0.6705, 0], ["Pt", "4g", 0.34, 0.66, 0]], "relaxed_in": "r²SCAN", "before_relaxation": {"source": "a guess, made by putting other elements into another crystal's structure, and relaxing or resizing it with learned potentials", "space_group": "P4_2/mnm", "cell": {"a": 8.26, "c": 3.908}, "sites": [["Fe", "2a", 0, 0, 0], ["Pd", "4f", 0.3339, 0.3339, 0], ["Pd", "8i", 0.0017, 0.6707, 0], ["Pt", "4g", 0.3397, 0.6603, 0]]}}, "notes_on_the_results": {"notes": ["The relaxed crystal is itself among the listed phases, one built by analogy with a form of MgPd₆Pt₂."]}, "run_times": {"relaxation_and_ground_state": ["The learned potential PET-OMat, first guess at the structure, which DFT may not use (18 atoms): 11 s on 4 vCPUs (AMD EPYC).", "r²SCAN single point, 2 runs (18 atoms): 22 s (160 k-points, light settings) and 24 s (32 k-points, spin-polarised) on 4 vCPUs (Intel Xeon).", "r²SCAN single point, 9 runs (spin-polarised): from 17 s (18 atoms, 350 k-points) to 3.0 min (72 atoms, 40 k-points, light settings) on 16 vCPUs, summing to 8.2 min.", "r²SCAN relaxation, 3 runs (spin-polarised): from 16 s (18 atoms, 160 k-points, 5 steps) to 62 s (36 atoms, 162 k-points, 4 steps) on 16 vCPUs (AMD EPYC), summing to 2.1 min.", "r²SCAN single point with band energies (18 atoms, 350 k-points, bands at 109 k-points, spin-polarised): 30 s on 16 vCPUs (AMD EPYC).", "r²SCAN single point with density of states (18 atoms, 64 k-points, 512-point k-mesh for the density of states, spin-polarised): 15 s on 16 vCPUs (AMD EPYC).", "r²SCAN+SOC single point with density of states (18 atoms, 64 k-points, 512-point k-mesh for the density of states): 42 s on 16 vCPUs (AMD EPYC).", "Together these used 3.2 vCPU-hours."]}}